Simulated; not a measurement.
{"material": "amorphous SiO₂/largely crystalline HfO₂ with an oxide layer of 50% Mo and 50% Pr", "family": "dipole layers between amorphous silica and largely crystalline hafnia", "design": {"dopant": "Pr", "codopant": "Mo", "share": 50}, "added_cations_1e14_per_cm2": {"Mo": 3.63, "Pr": 3.63}, "method": "Learned potentials made this structure. NEP89 quenched the two films, and PET-MAD relaxed them, and then, with every mass set to 25 u, melted the middle of the stack at 5000 K, held it at 3200 K for 4.5 ps, cooled it to 1400 K in 9 ps and then to 100 K, and relaxed it. r²SCAN in our DFT code at 500 eV (PAW, Γ point, dipole correction) then relaxed it for up to 12 steps, towards 0.12 eV/Å. Atoms tagged 0 stayed where the potentials put them, and those tagged 2 moved as one body. The undoped stacks' and crystalline oxides' values were calculated beforehand in our DFT code, with the same PAW files. A threshold shift is the vacuum step of a blank, which is the same stack with a layer of HfO₂, less this stack's. The learned potential is poor for open 4f shells, so it melted La in place of Pr, and only the DFT relaxation tells the two apart. There Pr is trivalent, with its 4f electrons held in the core, so their levels are left out of the gap.", "check_against_measurements": "This method missed its check: for six elements, differences between mean shifts were 0.32 V off, where 0.25 was allowed and predicting no change gives 0.44. That supports a large change's direction, and not its size. The other quantities are unchecked. No measured shift was compared for Mo. No measured shift was compared for Pr.", "limits": "There is no silicon channel, gate metal or fixed charge, and the layer was put at the interface by hand. The potentials have no explicit long-range electrostatics. PET-MAD's energies favour large dipoles more than r²SCAN's do, so it probably exaggerates differences between layers. The slab's free faces can set its gap. The melt's height is fixed by an assumed volume for each oxide, which the added thickness mostly repeats.", "note": "This is one small glass. Its step scatters from glass to glass by 0.6 to 1.2 V, depending on the layer, so only the mean of many is a prediction. A state's shares are as our DFT code divides it among the atoms, and another division would give other shares.", "caution": "Some of these results are doubtful; see the notes after them.", "zero_of_the_shifts": "The blank only adds HfO₂ to HfO₂, which should shift nothing, yet its vacuum step lies 0.26 ± 0.05 V from that of the stack with no layer, for an unknown cause. So the zero of these shifts is unsure by about that much, and those from the blank were mostly more negative than the measured ones.", "threshold_shift_of_all_cells_V": {"mean": -0.447, "standard_error": 0.077, "cells": 127, "mean_from_the_stack_with_no_layer": -0.185}, "r2SCAN": {"vacuum_step_hafnia_less_silica_eV": -0.739, "slab_gap_eV": 2.385, "highest_filled_state_shares": {"Si": 0.0, "O": 0.94, "Hf": 0.05, "Mo": 0.0, "Pr": 0.0}, "lowest_empty_state_shares": {"Si": 0.0, "O": 0.37, "Hf": 0.02, "Mo": 0.59, "Pr": 0.02}, "threshold_shift_V": -1.093, "largest_force_left_eV_per_angstrom": 0.113, "dopants": {"Mo": {"effective_coordination_number": 3.98, "oxygen_bond_angstrom": 1.796, "share_of_its_oxygens_on_Si": 0.17, "share_of_its_oxygens_on_Hf": 0.39}, "Pr": {"effective_coordination_number": 5.54, "oxygen_bond_angstrom": 2.414, "share_of_its_oxygens_on_Si": 0.5, "share_of_its_oxygens_on_Hf": 0.3}}, "Si_O_Si_bridges": 42, "oxygens_on_one_Si": 12, "O_O_bonds": 0}, "structure_from_the_learned_potentials": {"cell_angstrom": [10.5, 10.5, 30.0], "elements": "Si O O O O Si O Si O O O O O O O O Si O O O O Si Si O Si Si Si Si O O O O O O O O O Si O O O Si Si O O O Si O Si Si Si Si O O Si O O O O O O O Si Si O O Si Si O Si O O Hf O O O Hf O O Hf O Hf Hf Hf O O O Hf Hf Hf O O O O O O O O O O O Hf O Hf Hf O O O Hf Hf O Hf O Hf O O O O O Hf Hf O O O O O Hf O O O O Hf Hf O Hf O O O O O O O Hf Hf O O O O O O Mo O Mo O Mo O Pr O O Pr O O O O O Mo Pr Pr O O", "tags": "11111001100110100000000001110111011111111100100110011011011010110000000121211111112121121212121212212222112111111121222221222111221221112222122211111111111111111111111111", "positions_angstrom": [[1.537, 9.685, 11.399], [5.74, 4.233, 11.255], [7.907, 9.682, 12.718], [4.502, 9.027, 12.537], [4.155, 0.084, 10.361], [8.188, 0.898, 6.761], [1.486, 5.811, 5.112], [4.057, 0.032, 11.999], [2.238, 8.202, 11.533], [5.612, 6.841, 7.108], [10.018, 4.666, 8.371], [8.122, 3.202, 10.163], [8.51, 2.9, 14.048], [2.063, 1.444, 7.732], [8.81, 9.125, 10.237], [3.98, 1.221, 5.783], [5.26, 0.381, 6.354], [0.76, 6.857, 7.427], [5.217, 0.581, 7.954], [10.128, 4.132, 5.865], [8.543, 2.496, 7.087], [6.962, 6.324, 7.907], [1.515, 7.2, 6.021], [6.756, 0.891, 5.949], [4.861, 9.972, 9.063], [3.485, 7.744, 12.508], [9.661, 2.503, 10.481], [5.993, 8.985, 17.346], [9.312, 0.175, 5.786], [0.417, 3.49, 10.722], [8.231, 5.267, 11.612], [2.951, 7.361, 14.01], [3.102, 7.544, 6.235], [9.143, 7.524, 12.373], [2.846, 4.338, 11.577], [2.465, 0.156, 12.31], [6.272, 9.413, 9.674], [9.348, 5.926, 12.611], [1.526, 10.283, 9.896], [10.229, 1.577, 9.243], [6.761, 5.491, 9.306], [4.369, 4.846, 11.988], [1.259, 4.335, 5.825], [4.125, 8.691, 8.369], [1.489, 5.666, 9.757], [7.865, 5.227, 7.041], [2.407, 1.551, 6.102], [6.026, 6.485, 13.961], [5.317, 5.296, 14.739], [0.943, 5.465, 8.248], [9.067, 4.085, 7.12], [7.736, 9.161, 9.047], [4.899, 1.186, 12.672], [0.387, 9.993, 7.651], [9.09, 9.052, 11.815], [8.937, 5.767, 14.163], [1.448, 0.438, 5.406], [9.382, 1.716, 11.867], [0.398, 5.529, 12.231], [7.754, 7.709, 8.34], [0.067, 9.643, 12.016], [8.077, 10.421, 8.106], [7.225, 4.564, 10.555], [1.318, 4.758, 11.105], [0.643, 8.482, 5.468], [5.111, 9.277, 6.029], [0.287, 9.986, 6.028], [4.492, 8.036, 6.913], [2.027, 2.975, 5.368], [0.948, 0.635, 8.652], [1.867, 4.512, 7.328], [6.821, 0.749, 15.096], [8.455, 9.796, 23.35], [2.206, 6.819, 17.194], [4.574, 9.79, 24.836], [8.684, 4.384, 19.201], [2.175, 2.662, 19.362], [8.551, 8.074, 19.317], [6.066, 2.766, 21.128], [4.902, 7.989, 20.722], [5.89, 3.812, 18.934], [10.121, 8.052, 20.772], [0.62, 1.035, 24.447], [2.201, 9.798, 19.68], [7.34, 1.048, 23.067], [8.818, 6.225, 20.94], [8.771, 9.752, 21.23], [5.871, 1.042, 24.46], [7.458, 2.666, 19.628], [3.212, 6.281, 23.356], [3.487, 9.827, 21.265], [1.765, 9.783, 24.874], [6.657, 6.042, 18.114], [4.574, 6.284, 24.837], [3.481, 6.284, 21.216], [1.766, 6.28, 24.874], [0.796, 6.329, 21.009], [7.019, 6.296, 24.888], [1.769, 2.781, 24.874], [0.109, 2.707, 15.621], [4.624, 4.54, 22.872], [0.622, 8.033, 24.451], [4.62, 1.038, 22.875], [0.621, 4.533, 24.45], [4.938, 4.625, 20.718], [3.463, 0.953, 19.288], [4.577, 2.792, 24.829], [6.189, 1.038, 19.145], [10.163, 1.046, 20.783], [2.172, 6.431, 19.465], [9.193, 6.243, 17.514], [4.848, 1.057, 20.753], [6.022, 9.791, 21.048], [10.223, 4.523, 20.746], [9.867, 1.047, 22.863], [8.717, 1.023, 19.393], [9.871, 8.041, 22.867], [4.624, 8.032, 22.878], [9.824, 9.796, 24.821], [5.871, 4.543, 24.462], [8.457, 6.296, 23.356], [1.154, 4.562, 19.226], [7.342, 8.044, 23.07], [7.02, 2.794, 24.882], [7.017, 9.794, 24.879], [0.92, 8.151, 19.212], [7.466, 9.885, 19.615], [0.462, 7.801, 15.303], [2.093, 1.033, 23.059], [9.825, 6.291, 24.829], [8.781, 2.821, 21.233], [8.455, 2.797, 23.351], [3.21, 9.784, 23.357], [3.821, 5.187, 19.012], [4.68, 4.285, 17.437], [0.786, 9.814, 21.118], [9.869, 4.544, 22.866], [2.098, 8.031, 23.066], [7.342, 4.55, 23.072], [2.094, 4.532, 23.061], [3.487, 2.915, 20.983], [9.828, 2.792, 24.823], [5.873, 8.04, 24.465], [3.21, 2.784, 23.352], [3.99, 5.341, 15.743], [2.896, 3.255, 17.46], [9.908, 0.351, 14.349], [4.57, 4.339, 13.546], [7.564, 2.318, 17.31], [6.047, 6.304, 20.692], [6.298, 1.144, 16.712], [0.993, 0.986, 19.142], [10.153, 1.991, 13.99], [4.982, 10.229, 16.983], [1.825, 6.798, 15.479], [1.207, 5.166, 15.151], [2.527, 3.225, 15.111], [3.42, 8.126, 19.354], [4.241, 6.458, 11.843], [7.115, 1.397, 12.772], [1.256, 2.416, 13.318], [5.933, 8.522, 18.894], [5.005, 2.35, 16.441], [0.784, 2.756, 20.953], [6.127, 7.899, 16.217], [8.132, 6.257, 18.925], [8.703, 4.256, 16.039], [7.628, 7.927, 14.558], [6.319, 4.533, 15.781], [7.381, 9.932, 17.417]]}, "structure_after_r2SCAN": {"cell_angstrom": [10.5, 10.5, 30.0], "elements": "Si O O O O Si O Si O O O O O O O O Si O O O O Si Si O Si Si Si Si O O O O O O O O O Si O O O Si Si O O O Si O Si Si Si Si O O Si O O O O O O O Si Si O O Si Si O Si O O Hf O O O Hf O O Hf O Hf Hf Hf O O O Hf Hf Hf O O O O O O O O O O O Hf O Hf Hf O O O Hf Hf O Hf O Hf O O O O O Hf Hf O O O O O Hf O O O O Hf Hf O Hf O O O O O O O Hf Hf O O O O O O Mo O Mo O Mo O Pr O O Pr O O O O O Mo Pr Pr O O", "tags": "11111001100110100000000001110111011111111100100110011011011010110000000121211111112121121212121212212222112111111121222221222111221221112222122211111111111111111111111111", "positions_angstrom": [[1.638, 9.73, 11.383], [5.791, 4.237, 11.214], [8.071, 9.739, 12.781], [4.658, 9.121, 12.37], [4.146, 0.177, 10.29], [8.188, 0.898, 6.761], [1.486, 5.811, 5.112], [4.163, 0.135, 11.929], [2.386, 8.274, 11.369], [5.612, 6.841, 7.108], [10.018, 4.666, 8.371], [8.178, 3.203, 10.155], [8.719, 3.033, 13.976], [2.063, 1.444, 7.732], [8.826, 9.204, 10.236], [3.98, 1.221, 5.783], [5.26, 0.381, 6.354], [0.76, 6.857, 7.427], [5.217, 0.581, 7.954], [10.128, 4.132, 5.865], [8.543, 2.496, 7.087], [6.962, 6.324, 7.907], [1.515, 7.2, 6.021], [6.756, 0.891, 5.949], [4.861, 9.972, 9.063], [3.646, 7.852, 12.33], [9.732, 2.509, 10.458], [6.028, 9.464, 17.086], [9.312, 0.175, 5.786], [0.508, 3.484, 10.687], [8.282, 5.272, 11.567], [3.054, 7.553, 13.825], [3.102, 7.544, 6.235], [9.179, 7.549, 12.265], [2.914, 4.405, 11.594], [2.572, 0.19, 12.304], [6.27, 9.408, 9.673], [9.396, 5.968, 12.527], [1.548, 10.342, 9.896], [10.24, 1.608, 9.183], [6.783, 5.489, 9.294], [4.457, 4.928, 11.923], [1.259, 4.335, 5.825], [4.125, 8.691, 8.369], [1.54, 5.671, 9.729], [7.865, 5.227, 7.041], [2.407, 1.551, 6.102], [6.196, 6.764, 13.755], [5.475, 5.645, 14.597], [0.943, 5.465, 8.248], [9.067, 4.085, 7.12], [7.74, 9.164, 9.054], [5.052, 1.287, 12.53], [0.387, 9.993, 7.651], [9.181, 9.098, 11.801], [9.032, 5.847, 14.085], [1.448, 0.438, 5.406], [9.491, 1.692, 11.813], [0.442, 5.558, 12.165], [7.754, 7.709, 8.34], [0.182, 9.612, 12.02], [8.077, 10.421, 8.106], [7.274, 4.561, 10.529], [1.381, 4.769, 11.081], [0.643, 8.482, 5.468], [5.111, 9.277, 6.029], [0.287, 9.986, 6.028], [4.492, 8.036, 6.913], [2.027, 2.975, 5.368], [0.948, 0.635, 8.652], [1.867, 4.512, 7.328], [6.821, 1.254, 14.97], [8.48, 10.357, 23.076], [2.222, 7.227, 16.944], [4.599, 10.35, 24.563], [8.784, 4.917, 18.759], [2.211, 3.188, 19.143], [8.628, 8.606, 18.946], [6.116, 3.28, 20.876], [4.916, 8.55, 20.472], [5.968, 4.404, 18.726], [10.154, 8.588, 20.485], [0.645, 1.596, 24.174], [2.238, 10.334, 19.402], [7.365, 1.608, 22.793], [8.861, 6.738, 20.548], [8.802, 10.259, 20.942], [5.897, 1.603, 24.187], [7.494, 3.217, 19.363], [3.237, 6.841, 23.082], [3.515, 10.366, 20.989], [1.79, 10.343, 24.601], [6.656, 6.661, 18.042], [4.599, 6.845, 24.564], [3.475, 6.845, 20.953], [1.792, 6.841, 24.601], [0.824, 6.878, 20.758], [7.044, 6.857, 24.615], [1.794, 3.342, 24.6], [0.282, 2.891, 15.682], [4.649, 5.101, 22.599], [0.647, 8.594, 24.178], [4.645, 1.598, 22.602], [0.646, 5.094, 24.177], [4.986, 5.202, 20.49], [3.496, 1.494, 19.035], [4.602, 3.353, 24.556], [6.204, 1.584, 18.858], [10.204, 1.58, 20.51], [2.212, 6.967, 19.216], [9.035, 6.779, 16.902], [4.883, 1.607, 20.498], [6.062, 10.36, 20.79], [10.268, 5.072, 20.471], [9.892, 1.608, 22.59], [8.735, 1.556, 19.153], [9.897, 8.602, 22.594], [4.65, 8.593, 22.604], [9.85, 10.357, 24.548], [5.896, 5.103, 24.189], [8.482, 6.857, 23.082], [1.188, 5.104, 18.967], [7.367, 8.605, 22.797], [7.045, 3.354, 24.609], [7.042, 10.355, 24.606], [0.944, 8.678, 18.93], [7.488, 10.409, 19.343], [0.46, 7.953, 14.947], [2.118, 1.593, 22.786], [9.851, 6.852, 24.555], [8.818, 3.433, 20.933], [8.48, 3.358, 23.078], [3.235, 10.344, 23.084], [3.873, 5.743, 18.782], [4.723, 4.797, 17.247], [0.819, 10.347, 20.836], [9.894, 5.105, 22.593], [2.123, 8.592, 22.792], [7.367, 5.11, 22.798], [2.119, 5.093, 22.787], [3.526, 3.462, 20.739], [9.853, 3.353, 24.55], [5.898, 8.601, 24.191], [3.235, 3.345, 23.079], [4.105, 5.776, 15.546], [2.947, 3.758, 17.288], [10.025, 0.474, 14.434], [4.705, 4.558, 13.508], [7.577, 2.802, 17.116], [6.024, 6.879, 20.607], [6.26, 1.644, 16.56], [1.019, 1.53, 18.881], [10.321, 2.117, 14.102], [4.983, 10.693, 16.753], [1.881, 7.049, 15.232], [1.35, 5.377, 14.983], [2.729, 3.5, 14.972], [3.444, 8.666, 19.073], [4.35, 6.528, 11.687], [7.314, 1.447, 12.718], [1.386, 2.501, 13.324], [5.954, 9.054, 18.658], [4.978, 2.855, 16.19], [0.815, 3.295, 20.706], [6.197, 8.366, 15.98], [8.257, 6.804, 18.513], [8.878, 4.481, 15.963], [7.938, 7.999, 14.583], [6.461, 4.993, 15.724], [7.396, 10.435, 17.185]]}, "notes_on_the_results": {"known_limit": "Where our DFT code holds a lanthanide's 4f shell in the core, it uses pslibrary's PAW files with an added f projector. That projector was set by agreement with VASP, so a repeat in VASP isn't wholly independent. "}, "run_times": ["melt and quench of 2 cells with the learned potential PET-MAD, 64 runs (170 atoms): 4,188 to 8,327 s each on 4 vCPUs (AMD EPYC).", "r²SCAN relaxation in our DFT code, 128 runs (170 atoms): 178 to 1,289 s each on 16 vCPUs (AMD EPYC, Intel Xeon).", "HSE06 single point in our DFT code, 4 runs (170 atoms): 519 to 1,327 s each on 16 vCPUs (AMD EPYC, Intel Xeon)."]}